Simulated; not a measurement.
{"formula": "Ti3CSb", "space_group": "Cmcm", "property": "Mössbauer parameters", "of": {"nucleus": "121Sb"}, "method": {"name": "r²SCAN", "program": "dft", "known_error": "In our tests its isomer shifts missed 16 measured ones by 0.5 mm/s on average, and its quadrupole couplings missed 83 measured ones of various elements, three of them Sb's, by 10% in the median."}, "notes": ["The parameters are for atoms at rest. Velocities are for the γ ray of 37.13 keV. The coupling is eQVzz, for the ground level's tabulated quadrupole moment Q of −543 mb (Stone, IAEA, INDC(NDS)-0833, 2021).", "The isomer shift is against InSb, from the density at the nucleus by a straight line that is fitted to the measured shifts of 16 sites. In our tests that line put InSb itself at +0.47 mm/s, and not at zero. How well it ranks similar crystals hasn't been tested.", "Spin–orbit coupling is left out, which can move the gradients at and beside Sb. In our tests it moved some heavy elements' by next to nothing, and Bi's in Bi₂Se₃ by over half."], "structure": {"cell": {"a": 3.292, "b": 11.114, "c": 8.353}, "sites": [["Ti", "4c", 0, 0.0393, 0.25], ["Ti", "8f", 0, 0.3811, 0.0441], ["C", "4a", 0, 0, 0], ["Sb", "4c", 0, 0.746, 0.25]], "relaxed_in": "r²SCAN", "starting_structure": "a calculated one from the Alexandria database"}, "values": {"sites": {"Sb": {"isomer_shift_mm_per_s": 1.79, "quadrupole_coupling_mm_per_s": -4.52, "Vzz_1e21_V_per_m2": 10.3, "asymmetry": 0.8, "Vzz_axis": "along a"}}}, "ground_state": {"method": "r²SCAN", "program": "dft", "energy_above_hull_meV_per_atom": 0, "magnetic_order": "none"}, "notes_on_the_results": {"notes": ["By Löwdin's projections, Sb's valence shell holds 1.54 s and 3.84 p electrons, of which the p orbital along the axis of Vzz holds 1.19 electrons, and the two across it 1.33 each on average. These counts move charge from anions to cations, so they compare only between sites with like neighbours, and to about 0.03 electron. In our tests an imbalance of under 0.2 electron followed the gradient poorly. In a few test crystals an s electron was worth about −19 mm/s of shift, and a p electron +1."]}, "run_times": {"this_property": ["r²SCAN single point with electric field gradients, 2 runs (10 atoms): 12 s (1,280 k-points) and 19 s (2,880 k-points) on 16 vCPUs (AMD EPYC).", "r²SCAN single point (10 atoms, 600 k-points): 33 s on 4 vCPUs (AMD EPYC).", "Together these used 10 vCPU-minutes."]}}